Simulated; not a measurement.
{"formula": "Sr2CoScAsO3", "space_group": "P4/nmm", "property": "dilute substitutional solute", "of": {"solute": "Mg"}, "method": {"name": "r²SCAN supercell, relaxed in a fixed cell and corrected for its strain", "program": "dft", "known_error": "In pure non-magnetic metals, plain r²SCAN missed 22 measured heats of solution by 0.13 eV on average and up to 0.5, 32 changes of volume by 0.6 Å³ and up to 3.8, with transition metals' the worst, and 18 bindings with a vacancy by 0.07 eV and up to 0.2, and all three heats at saturation were 0.3 to 0.7 eV too high; no compound was checked; no magnet was checked in this functional."}, "notes": ["An element's sites are numbered in the order in which the structure lists them.", "The remaining notes are on the crystal's structure and ground state.", "Without a U, r²SCAN can turn an insulating oxide or halide with moments into a metal.", "r²SCAN can give a metal moments that are too large, or that the real one lacks, and can choose the wrong order."], "caution": "Some of these results are doubtful; see the notes after them.", "structure": {"origin_choice": 2, "cell": {"a": 4.047, "c": 15.478}, "sites": [["Sr", "2c", 0.25, 0.25, 0.1821], ["Sr", "2c", 0.25, 0.25, 0.4124], ["Co", "2a", 0.75, 0.25, 0], ["Sc", "2c", 0.25, 0.25, 0.6957], ["As", "2c", 0.25, 0.25, 0.9258], ["O", "2c", 0.25, 0.25, 0.5679], ["O", "4f", 0.75, 0.25, 0.2827]], "relaxed_in": "r²SCAN", "starting_structure": "a calculated one from the Open Quantum Materials Database"}, "values": {"replaces": "Sc", "heat_of_solution_from_its_element_eV": -2.35, "chemical_potential_of_the_replaced_atom_for_that_heat_from_its_element_eV": -4.69, "heat_of_solution_at_saturation_eV": 0.19, "change_of_volume_Å3_per_solute_atom": -1.0}, "ground_state": {"method": "r²SCAN", "program": "dft", "energy_above_hull_meV_per_atom": 0, "magnetic_order": "ferromagnetic", "kind_of_order_is_decided_in_this_method": false}, "notes_on_the_results": {"notes": ["One atom of Mg took the place of one of Sc or Sr or Co or As or O in a ferromagnetic supercell of 80 atoms that repeats every 9.0 Å, and the atoms were relaxed in the fixed cell. Each of seven unlike sites was calculated.", "Its heat of solution on Sc is −2.35 eV, counted from hcp Mg (space group P6_3/mmc), so dissolving it gives off heat. That is for the growth of the host that favours the solute most, with a chemical potential, counted from the element at 0 K, of −4.69 eV for Sc, in equilibrium with elemental Co, solid SrO from the Materials Project, solid SrSc₂O₄ from the Materials Project and solid CoAs₂ from the Materials Project. The heat would be −0.64 eV on Sr1, −0.62 eV on Sr2, −0.38 eV on Co, 2.18 eV on As, 5.22 eV on O1 and 5.57 eV on O2, in the growth that favours each. So those differences needn't be site preferences. The Mg prefers the site of Sc to that of Sr1 by 1.71 eV where the host is grown poorest in Sc or Sr, the site of Sc to that of Co by 1.58 eV where it is poorest in Co, the site of Sc to that of Co by 1.12 eV where it is poorest in As, and the site of Sc to that of Co by 1.09 eV where it is poorest in O. At saturation the heat on Sc is 0.19 eV, with chemical potentials, counted from the elements at 0 K, of −2.20 eV for Mg and −4.35 eV for Sc, in equilibrium with elemental Co, solid SrO from the Materials Project, solid MgO from the Materials Project and solid CoAs₂ from the Materials Project. The higher the heat at saturation, the less dissolves.", "With the Mg on Sc, relaxing moves the nearest atoms: 5 O by under 0.01 Å on average. The Mg stays on the site, and as nearest neighbours has 5 O at 2.03 Å. By the cell's stress and the host's bulk modulus, each atom of Mg would shrink the crystal by 1.0 Å³, or 6% of a mean atom's volume. The Mg has next to no moment. It changes the crystal's net moment by −0.38 μB.", "On Sr1 the Mg would change the volume by −7.8 Å³, ends 0.57 Å off the site, and has 4 O at 2.10 Å. On Sr2 it would change the volume by −1.2 Å³, ends 0.94 Å off the site, and has 3 O at 1.94 to 1.99 Å. On As it would change the volume by +10.0 Å³, and has 4 Co at 2.50 Å. On O1 it would change the volume by +13.4 Å³, ends 0.92 Å off the site, and has 2 O at 2.05 Å.", "With the Mg on Co, a check fails. It changes the moments of atoms over 5.1 Å away by up to 0.9 μB, so the supercell has left the crystal's magnetic state. That bears only on a much dearer site's figure.", "No site between the atoms was calculated. Each cell was relaxed again after the Mg had been pushed 0.3 Å off its place, so that no symmetry could hold it. That gained no more than 0.02 eV. A lower form may still have been missed. Zero-point motion and the entropy of vibrations are left out.", "The remaining notes are on the crystal's structure and ground state.", "The magnetic order is undecided, since the lowest states are too close to rank with confidence."]}, "run_times": {"this_property": ["Choice of a supercell: 2 s on 16 vCPUs (AMD EPYC).", "r²SCAN single point, 3 runs (16 atoms, 600 k-points, spin-polarised): 2.0 to 3.5 min each on 16 vCPUs (AMD EPYC), summing to 8.9 min.", "r²SCAN single point, 7 runs (80 atoms, 120 k-points, spin-polarised): 7.3 to 12 min each on 32 vCPUs, summing to 63 min.", "r²SCAN relaxation in a fixed cell, 21 runs (80 atoms, 18 k-points, spin-polarised): from 3.4 min (6 steps) to 17 min (16 steps) on 16 vCPUs (AMD EPYC), summing to 2.0 h.", "Together these used 68 vCPU-hours.", "Its runs, timed or not, include those on the perfect crystal, but not any shared ones behind its elements' energies and its competing phases."]}}